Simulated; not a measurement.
{"formula": "Ca4Pd2Cu", "space_group": "Cm", "property": "Bader charges", "method": {"name": "r²SCAN, with Bader's analysis of the density", "program": "our DFT code", "known_error": "In our tests on over 100 crystals, our DFT code's and VASP's mean charges of an element differed by 0.01 e in the median, and by about 0.3 e at most, in perchlorates, where our DFT code's match a calculation with all the electrons."}, "notes": ["Sites are numbered by element in the order of the structure's list, and are given only where an element's atoms differ by 0.05 e or more.", "A Bader charge is not an oxidation state: in a salt it's usually smaller, and in an alloy it also counts how the atoms share the space.", "Our own script averages the atoms' charges, and gives any maximum of the density on a bond between two like atoms of a non-metal or metalloid to those atoms.", "Electrons between the atoms, as in an electride, count as an atom's unless the density has a maximum there."], "values": {"mean_charges_e": {"Ca": 1.27, "Pd": -1.8, "Cu": -1.46}, "charges_of_unlike_sites_e": {"Ca1": 1.26, "Ca2": 1.25, "Ca3": 1.27, "Ca4": 1.25, "Ca5": 1.32, "Ca6": 1.23, "Pd1": -1.58, "Pd2": -2.1, "Pd3": -1.77, "Cu1": -1.8, "Cu2": -1.11}, "mean_basin_volumes_Å3": {"Ca": 17.4, "Pd": 39.1, "Cu": 37.4}}, "structure": {"cell": {"a": 11.514, "b": 8.769, "c": 7.777, "beta": 109.47}, "sites": [["Ca", "2a", 0, 0, 0], ["Ca", "2a", 0.0055, 0, 0.5034], ["Ca", "2a", 0.4899, 0, 0.9903], ["Ca", "2a", 0.4992, 0, 0.5035], ["Ca", "4b", 0.2181, 0.2437, 0.8591], ["Ca", "4b", 0.2332, 0.2494, 0.36], ["Pd", "2a", 0.2808, 0, 0.6303], ["Pd", "2a", 0.2802, 0, 0.1448], ["Pd", "4b", 0.4346, 0.2587, 0.7167], ["Cu", "2a", 0.7792, 0, 0.1353], ["Cu", "2a", 0.7949, 0, 0.6475]], "relaxed_in": "r²SCAN", "starting_structure": "a calculated one from the Alexandria database"}, "ground_state": {"method": "r²SCAN", "program": "our DFT code", "energy_above_hull_meV_per_atom": 60, "magnetic_order": "none"}, "run_times": {"this_property": ["Our DFT code, r²SCAN single point with Bader charges (14 atoms, 245 k-points): 29 s on 16 vCPUs (AMD EPYC)."]}}